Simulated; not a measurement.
{"formula": "Sr4Sb2N", "space_group": "I4/mmm", "property": "magnetic moments under pressure", "method": {"name": "r²SCAN+rVV10, from cells of slightly less and more volume with the shape and atoms relaxed, at 0 K", "program": "dft", "known_error": "In our tests of r²SCAN on three strongly magnetic metals, the net moment's fall with pressure was within 12% of the measured one in two of them, but three times too small in YFe₂, and in 29 crystals whose d ln m/d ln V was 1 or more, another meta-GGA found no magnetic order in half, and typically differed by a factor of two in the rest."}, "notes": ["The values leave out spin–orbit coupling."], "caution": "The crystal's structure or ground state is in some doubt; see the notes after the results.", "values": {"log_moment_slope_with_log_volume": -4.14, "hydrostatic_bulk_modulus_GPa": 43.2}, "structure": {"cell": {"a": 5.039, "c": 17.026}, "sites": [["Sr", "4c", 0, 0.5, 0], ["Sr", "4e", 0, 0, 0.1642], ["Sb", "4e", 0, 0, 0.3616], ["N", "2a", 0, 0, 0]], "relaxed_in": "r²SCAN+rVV10", "starting_structure": "a calculated one from the Alexandria database"}, "ground_state": {"method": "r²SCAN+rVV10", "program": "dft", "energy_above_hull_meV_per_atom": 60, "magnetic_order": "ferromagnetic", "kind_of_order_is_decided_in_this_method": false}, "notes_on_the_results": {"notes": ["With 2% less and more volume (steps of 0.02 in ln V), and the shape and atoms relaxed, in the same magnetic order, the pressure changes by +0.90 and −0.83 GPa, which is a bulk modulus of 43.2 GPa. Each 1% of volume changes a by 0.36% and c by 0.28%.", "The integral of the spin density's size, which is 0.06 μB per atom, changes by +7.69% when squeezed and by −8.87% when stretched, so d ln m/d ln V is −4.14. The net moment changes by +0.022 and −0.028 μB per formula unit.", "The remaining notes are on the crystal's structure and ground state.", "The magnetic order is undecided, since the lowest states are too close to rank with confidence. DFT often gives a metal weak moments that the real one lacks, so this one's may not be real."]}, "run_times": {"this_property": ["r²SCAN+rVV10 relaxation in a fixed cell, 7 runs (7 atoms, 392 k-points, spin-polarised): from 7 s (1 step) to 19 s (2 steps) on 16 vCPUs, summing to 92 s."]}}